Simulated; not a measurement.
{"formula": "NbNiRuIr", "space_group": "Pmmm", "property": "Bader charges", "method": {"name": "r²SCAN, with Bader's analysis of the density", "program": "our DFT code", "known_error": "In our tests on over 100 crystals, our DFT code's and VASP's mean charges of an element differed by 0.01 e in the median, and by about 0.3 e at most, in perchlorates, where our DFT code's match a calculation with all the electrons."}, "notes": ["A Bader charge is not an oxidation state: in a salt it's usually smaller, and in an alloy it also counts how the atoms share the space.", "Our own script averages the atoms' charges, and gives any maximum of the density on a bond between two like atoms of a non-metal or metalloid to those atoms.", "Electrons between the atoms, as in an electride, count as an atom's unless the density has a maximum there.", "The values leave out spin–orbit coupling."], "structure": {"cell": {"a": 3.695, "b": 3.826, "c": 3.917}, "sites": [["Nb", "1a", 0, 0, 0], ["Ni", "1g", 0, 0.5, 0.5], ["Ru", "1f", 0.5, 0.5, 0], ["Ir", "1d", 0.5, 0, 0.5]], "relaxed_in": "r²SCAN", "starting_structure": "a calculated one from the Alexandria database"}, "values": {"mean_charges_e": {"Nb": 1.46, "Ni": -0.14, "Ru": -0.36, "Ir": -0.96}, "mean_basin_volumes_Å3": {"Nb": 11.6, "Ni": 11.2, "Ru": 15.0, "Ir": 17.6}}, "ground_state": {"method": "r²SCAN", "program": "our DFT code", "energy_above_hull_meV_per_atom": 7, "magnetic_order": "none"}, "run_times": {"this_property": ["Our DFT code, r²SCAN single point with Bader charges (4 atoms, 3,744 k-points): 44 s on 4 vCPUs (Intel Xeon)."]}}